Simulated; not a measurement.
{"formula": "Au4InSn12", "space_group": "Im-3", "property": "plasma frequency and Fermi velocity", "method": {"name": "r²SCAN", "program": "The DFT code and BoltzTraP2 26.3.1", "known_error": "In our tests on 28 metals, its plasma frequencies missed the measured ones by 13% in the median and were mostly too high, most of all in the magnets Fe and FeSn, at 1.7 and 2.6 times the measured."}, "notes": ["BoltzTraP2 interpolated the bands from 518 irreducible k-points. The sums over the Fermi surface are at 300 K, without spin–orbit coupling. The plasma frequency is Drude's, unscreened. All electrons are taken to have one mean free path λ, which isn't calculated. Correlations that make electrons heavier are left out.", "The remaining notes are on the crystal's structure and ground state.", "r²SCAN puts grey tin, the reference for Sn, about 0.1 eV per atom too far below white tin, the metal (against the real difference in Mehl et al., arXiv:2010.07168). So a metal's formation energy can be about 0.1 eV too high for each Sn atom, as our fit to measured intermetallics also finds, with a wide scatter. That changes its energy above the hull only where elemental Sn is a competing phase."], "values": {"plasma_frequency_eV": 3.51, "rms_fermi_velocity_1e5_m_per_s": 5.51, "resistivity_times_mean_free_path_1e-16_ohm_m2": 23.6}, "structure": {"cell": {"a": 9.649}, "sites": [["Au", "8c", 0.25, 0.25, 0.25], ["In", "2a", 0, 0, 0], ["Sn", "24g", 0, 0.1532, 0.3468]], "relaxed_in": "r²SCAN", "starting_structure": "a calculated one from the Alexandria database"}, "ground_state": {"method": "r²SCAN", "program": "dft", "energy_above_hull_meV_per_atom": 53, "magnetic_order": "none"}, "notes_on_the_results": {"notes": ["On their own k-mesh, these sums have 0.41 states per eV and atom at the Fermi level."]}, "run_times": {"this_property": ["r²SCAN single point with band energies, 9 runs (17 atoms, 5×5×5 k-mesh): from 13 s (bands at 35 k-points) to 87 s (bands at 518 k-points) on 16 vCPUs (Intel Xeon), summing to 6.7 min.", "BoltzTraP2, band interpolation and Boltzmann transport, 5 runs (17 atoms, 10 bands): from 5 s (18 irreducible k-points) to 8 s (518 irreducible k-points) on 4 vCPUs (AMD EPYC), summing to 32 s.", "Together these used 1.8 vCPU-hours."]}}